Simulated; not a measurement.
{"formula": "Sr4CrRuO8", "space_group": "Cmmm", "property": "relaxed structure and formation energy", "method": {"name": "r²SCAN+U (U = 1 eV on Cr)", "program": "dft", "known_error": "On oxides and halides with a U in our tests, it missed measured formation enthalpies by 0.03 eV per atom and volumes by 1% on average. Its competing phases and elements may have used any of our builds. Put on one zero, their energies agreed within 0.13 meV per atom in nine of ten, but about one magnetic run in fifty ended in another state."}, "notes": ["A learned potential took the relaxation's first steps, and DFT finished it. No distortion of lower symmetry was looked for, except any that an order of spins or orbitals brings, so the crystal may be unstable against one.", "The hull is built from a list of measured and predicted phases of these elements, in the same method. Most of those were relaxed by a learned potential and then loosely by DFT, which in a few left the potential's cell as it was.", "The energies of the metals with a U, and of O₂, F₂ and Cl₂, each have a shift that is fitted to measured formation enthalpies.", "A label such as Sr1 counts that element's sites, in the structure's order.", "The formation energy is relative to fcc Sr (ferromagnetic in r²SCAN, unlike the real metal; the moments lower that metal by about 8 meV per Sr atom), Cr's fitted energy, hcp Ru and O₂'s fitted energy.", "Our list of phases has no other structure of this formula, so none was compared.", "The calculation leaves out spin–orbit coupling, which is strong on Ru, and can change or remove the moments, and with them the order and any gap.", "r²SCAN+U can choose the wrong magnetic order, or give one to a crystal that really has none."], "caution": "Some of these results are doubtful; see the notes after them.", "values": {"formation_energy_eV_per_atom": -2.678, "energy_above_hull_meV_per_atom": 0, "band_gap_eV": 0.87, "gap_is_direct": false, "least_direct_gap_eV": 0.92, "density_g_per_cm3": 5.58, "volume_Å3_per_atom": 13.41, "magnetic_order": "ferrimagnetic", "kind_of_order_is_decided_in_this_method": true, "net_moment_μB_per_formula_unit": 0.0, "dimensions_of_bonding": 3, "is_polar": false, "nearest_neighbours_Å": {"Ru–O": 1.92, "Cr–O": 1.93, "Sr–O": 2.44}, "neighbours": {"Sr1 and Sr2": "9 O at 2.44 to 2.73 Å", "Cr": "6 O (4 at 1.93 and 2 at 2.02 Å) [CrO₆ octahedron]", "Ru": "6 O (4 at 1.92 and 2 at 2.01 Å) [RuO₆ octahedron]", "O1": "1 Cr at 2.02 Å and 5 Sr (1 at 2.44 and 4 at 2.73 Å)", "O2": "1 Ru at 2.01 Å and 5 Sr (1 at 2.48 and 4 at 2.73 Å)", "O3": "1 Ru at 1.92 Å, 1 Cr at 1.93 Å (Ru–O–Cr 180°) and 4 Sr (2 at 2.65 and 2 at 2.68 Å)"}, "shortest_distances_of_other_pairs_Å": {"Sr–Cr": 3.28, "Sr–Ru": 3.28, "Sr–Sr": 3.66, "Cr–Ru": 3.85}, "lowest_mixture_of_other_formulas": [{"formula": "Sr3CrRuO7", "space_group": "Cmcm", "share_of_atoms": 0.857, "formation_energy_eV_per_atom": -2.596, "structure_is_from": "our own calculations"}, {"formula": "SrO", "space_group": "Fm-3m", "share_of_atoms": 0.143, "formation_energy_eV_per_atom": -3.05, "structure_is_from": "the Materials Project"}], "energy_above_that_mixture_meV_per_atom": -18}, "structure": {"cell": {"a": 5.452, "b": 12.643, "c": 5.449}, "sites": [["Sr", "4i", 0, 0.3531, 0], ["Sr", "4j", 0, 0.1448, 0.5], ["Cr", "2a", 0, 0, 0], ["Ru", "2c", 0.5, 0, 0.5], ["O", "4i", 0, 0.1599, 0], ["O", "4j", 0, 0.3409, 0.5], ["O", "8o", 0.2504, 0, 0.2515]], "relaxed_in": "r²SCAN+U (U = 1 eV on Cr)", "before_relaxation": {"source": "a guess, made by putting other elements into another crystal's structure, and relaxing or resizing it with learned potentials", "space_group": "Cmmm", "cell": {"a": 5.46, "b": 12.607, "c": 5.46}, "sites": [["Sr", "4i", 0, 0.3533, 0], ["Sr", "4j", 0, 0.1446, 0.5], ["Cr", "2a", 0, 0, 0], ["Ru", "2c", 0.5, 0, 0.5], ["O", "4i", 0, 0.1594, 0], ["O", "4j", 0, 0.34, 0.5], ["O", "8o", 0.2494, 0, 0.2502]]}}, "notes_on_the_results": {"notes": ["Through its 9 O, Sr1 shares faces with 5 Sr, 2 Cr and 2 Ru, edges with 4 Sr, and corners with 8 Sr and 1 Cr. Through its 9 O, Sr2 shares faces with 5 Sr, 2 Cr and 2 Ru, edges with 4 Sr, and corners with 8 Sr and 1 Ru. Through its 6 O, Cr shares faces with 8 Sr, and corners with 2 Sr and 4 Ru. Through its 6 O, Ru shares faces with 8 Sr, and corners with 2 Sr and 4 Cr.", "The relaxed crystal is itself among the listed phases, one built by analogy with a form of Sr₄MnRuO₈.", "Occupations of the d shells' natural orbitals, out of 1 for each spin, with U = 1 eV on Cr: Cr, majority 0.95 × 2, 0.94, 0.35, 0.29 and minority 0.27, 0.23, 0.13 × 3.", "The band gap is indirect, from the zone-boundary point k = (0.5, 0.5, 0.5) to the zone-boundary point k = (0, 0, 0.5). Both edges of the gap belong to the spin of the positive moments. The least direct gap within one spin lies at the zone-boundary point k = (0, 1, 0.5). Here k is in the reciprocal axes of the conventional cell.", "The crystal has moments on Ru, which has no U, and in our tests on such compounds the gap in r²SCAN+U was typically a third of HSE06's."]}, "run_times": {"relaxation_and_ground_state": ["The learned potential PET-OMat, first guess at the structure, which DFT may not use (14 atoms): 11 s on 4 vCPUs (AMD EPYC).", "r²SCAN+U single point, 8 runs (14 atoms): from 20 s (75 k-points, spin-polarised) to 37 s (144 k-points, spin-polarised, light settings) on 4 vCPUs (Intel Xeon), summing to 4.1 min.", "r²SCAN+U single point, 9 runs (spin-polarised): from 9 s (28 atoms, 72 k-points, light settings) to 45 s (28 atoms, 100 k-points) on 16 vCPUs, summing to 3.6 min.", "r²SCAN+U search for the lowest filling of the orbitals (14 atoms, 3×3×3 k-mesh, spin-polarised, light settings): 30 s on 4 vCPUs (Intel Xeon).", "r²SCAN+U relaxation, 5 runs: from 10 s (14 atoms, 200 k-points, 7 steps) to 35 s (14 atoms, 120 k-points, spin-polarised, 6 steps) on 16 vCPUs, summing to 1.8 min.", "r²SCAN+U single point with band energies, 2 runs (14 atoms, 200 k-points, spin-polarised): 12 s (bands at 134 k-points) and 19 s (bands at 48 k-points) on 16 vCPUs.", "Together these used 1.9 vCPU-hours."]}}